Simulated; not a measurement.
{"formula": "Cs2Tl3Cl5", "space_group": "C2/m", "property": "electric field gradients and quadrupole couplings", "method": {"name": "r²SCAN+rVV10", "program": "dft", "known_error": "In our tests on 74 crystals, 83 quadrupole couplings of various elements lay typically 10% from the measured ones, and within 25% four times in five, though small ones can be far off."}, "notes": ["The gradients are for atoms at rest. Vzz is the tensor's principal value of largest size. A coupling is the size of eQVzz/h, for the isotope's tabulated quadrupole moment Q (Stone, IAEA, INDC(NDS)-0833, 2021). A site's number counts its element's sites in the structure's order.", "Spin–orbit coupling is left out, which can move the gradients at and beside Tl. In our tests it moved some heavy elements' by next to nothing, and Bi's in Bi₂Se₃ by over half.", "We haven't compared a gradient at Tl1 and Tl2 with measurement, so the known error doesn't cover it.", "The remaining notes are on the crystal's structure and ground state.", "Without spin–orbit coupling, the gap in r²SCAN+rVV10 of a halide of Tl or Pb is typically about 10% too narrow.", "With spin–orbit coupling a gap in r²SCAN+rVV10 is usually too narrow, so it needn't be nearer the real one than the gap without."], "caution": "Some of these results are doubtful; see the notes after them.", "structure": {"cell": {"a": 16.777, "b": 4.461, "c": 11.857, "beta": 126.5}, "sites": [["Cs", "4i", 0.1674, 0, 0.7657], ["Tl", "2a", 0, 0, 0], ["Tl", "4i", 0.3875, 0, 0.6307], ["Cl", "2d", 0, 0.5, 0.5], ["Cl", "4i", 0.2067, 0, 0.3051], ["Cl", "4i", 0.4036, 0, 0.0802]], "relaxed_in": "r²SCAN+rVV10", "starting_structure": "a calculated one from the Alexandria database"}, "values": {"sites": {"Cs": {"Vzz_1e21_V_per_m2": -1.0, "asymmetry": 0.97, "isotope": "133Cs", "quadrupole_coupling_size_MHz": 0.083, "highest_NQR_line_MHz": 0.016}, "Tl1": {"Vzz_1e21_V_per_m2": -2.28, "asymmetry": 0.57}, "Tl2": {"Vzz_1e21_V_per_m2": 8.88, "asymmetry": 0.61}, "Cl1": {"Vzz_1e21_V_per_m2": 2.92, "asymmetry": 0.51, "Vzz_axis": "towards a neighbouring Tl", "isotope": "35Cl", "quadrupole_coupling_size_MHz": 5.78, "highest_NQR_line_MHz": 3.01}, "Cl2": {"Vzz_1e21_V_per_m2": 0.42, "asymmetry": 0.41, "Vzz_axis": "towards a neighbouring Tl", "isotope": "35Cl", "quadrupole_coupling_size_MHz": 0.833, "highest_NQR_line_MHz": 0.428}, "Cl3": {"Vzz_1e21_V_per_m2": 0.93, "asymmetry": 0.37, "Vzz_axis": "at 38° to its shortest bond (to Tl)", "isotope": "35Cl", "quadrupole_coupling_size_MHz": 1.84, "highest_NQR_line_MHz": 0.94}}}, "ground_state": {"method": "r²SCAN+rVV10", "program": "dft", "energy_above_hull_meV_per_atom": 52, "magnetic_order": "none"}, "notes_on_the_results": {"notes": ["By Löwdin's projections, Cl1's p orbital along the axis of Vzz holds 1.78 electrons, and the two across it 1.84 each on average; Cl2's p orbital along the axis of Vzz holds 1.81 electrons, and the two across it 1.81 each on average; Cl3's p orbital along the axis of Vzz holds 1.81 electrons, and the two across it 1.83 each on average. These counts move charge from anions to cations, so they compare only between sites with like neighbours, and to about 0.03 electron. In our tests an imbalance of under 0.2 electron followed the gradient poorly.", "Where the asymmetry is near 1, Vzz's sign and axis say little."]}, "run_times": {"this_property": ["r²SCAN+rVV10 single point with electric field gradients (10 atoms, 120 k-points): 5 s on 16 vCPUs (AMD EPYC).", "r²SCAN+rVV10 single point (10 atoms, 120 k-points): 11 s on 16 vCPUs (Intel Xeon).", "Together these used 4.3 vCPU-minutes."]}}